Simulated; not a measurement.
{"formula": "AgZnInTe3", "space_group": "Cm", "property": "lattice thermal conductivity", "of": {"temperature_K": 300}, "method": {"name": "the phonons' Boltzmann equation with three-phonon, four-phonon and isotope scattering, and wave-like tunnelling between branches, on forces from r²SCAN+rVV10", "program": "The DFT code, phono3py 4.13 and FourPhonon 1.3, with our own scripts for the force constants", "known_error": "In our test of r²SCAN near 300 K on 44 crystals that are bonded in three dimensions, it lay typically 13% above single crystals' measured values and 50% above polycrystals', and one in ten was off by a factor of 2."}, "notes": ["The crystal is taken as perfectly ordered, and any mixing of its elements on one kind of site, as in a solid solution, would usually lower the conductivity, and greatly if their masses differ widely.", "The conductivity is a mean over directions, for the perfect lattice as it is at 0 K, whether or not that survives to this temperature.", "The force constants were fitted to the forces in 244 randomly displaced supercells, with Born charges found by perturbation theory with r²SCAN.", "The strongest bonds set the cubic forces' share, which says little of a loosely held atom.", "The carriers' medians are weighted by the heat that each mode carries, and that of the free path needn't be the product of the other two. These medians follow whichever modes still carry the heat, so more scattering can raise them.", "Branches are counted from the lowest at each wavevector.", "The phonons' mesh has 2,210 wavevectors, and a listed mode's share of the heat is that of all its equivalent wavevectors together. The modes nearest Γ also stand for the longer waves that the mesh misses, so their shares, and those of the lowest frequencies, depend on the mesh. The four-phonon rates are sampled at random, so the lifetime and share of a mode that is scattered mostly that way can be far off.", "Tunnelling between branches is in the conductivity, and is left out of the shares of the heat and of the medians.", "The grains' walls are taken to scatter every phonon. The values by axis within one grain have the bulk crystal's tunnelling.", "An element's sites are numbered in the order in which the structure lists them.", "Wavevectors q are in the reciprocal axes of the conventional cell.", "The values leave out spin–orbit coupling.", "The remaining notes are on the crystal's structure and ground state.", "r²SCAN+rVV10 puts Cu's and Ag's filled d levels too high, so such a compound's gap is typically 0.6 to 1.1 eV too narrow, and can close.", "With spin–orbit coupling a gap in r²SCAN+rVV10 is usually too narrow, so it needn't be nearer the real one than the gap without."], "structure": {"cell": {"a": 14.823, "b": 4.45, "c": 6.367, "beta": 115.52}, "sites": [["Ag", "2a", 0, 0, 0], ["Zn", "2a", 0.3389, 0, 0.3382], ["In", "2a", 0.6688, 0, 0.6552], ["Te", "2a", 0.1746, 0, 0.9364], ["Te", "2a", 0.4945, 0, 0.2489], ["Te", "2a", 0.8377, 0, 0.5656]], "relaxed_in": "r²SCAN+rVV10", "starting_structure": "a calculated one, made by putting other elements into a structure from the Materials Project or the Crystallography Open Database and relaxing it with the learned potential PET-OMat"}, "values": {"conductivity_W_per_m_K": 2.3, "conductivity_by_axis_W_per_m_K": {"a": 2.2, "b": 2.6, "c": 2.1}, "principal_conductivities_W_per_m_K": [2.1, 2.3, 2.6], "isotopically_pure_conductivity_W_per_m_K": 2.3, "conductivity_in_100_nm_grains_W_per_m_K": 1.4, "conductivity_by_axis_within_one_100_nm_grain_W_per_m_K": {"a": 1.2, "b": 1.8, "c": 1.1}, "frequency_below_which_heat_is_carried_in_100_nm_grains_cm-1": {"50%": 37, "90%": 79}, "percent_of_heat_by_the_lowest_three_branches_in_100_nm_grains": 51, "lattice_thermal_diffusivity_mm2_per_s": 1.8, "isochoric_heat_capacity_MJ_per_m3_K": 1.27, "heat_carriers": {"median_free_path_nm": 61, "median_speed_km_per_s": 1.6, "median_lifetime_ps": 33, "percent_of_heat_capacity_that_carries_half_the_heat": 0.67}, "frequency_below_which_heat_is_carried_cm-1": {"50%": 22, "90%": 62}, "percent_of_heat_by_frequency_cm-1": {"0 to 10": 14, "10 to 20": 31, "20 to 30": 16, "30 to 40": 11, "40 to 50": 12, "50 to 60": 5, "60 to 70": 3, "70 to 80": 2, "80 to 90": 2, "over 90": 4}, "percent_of_heat_by_branch": {"1": 26, "2": 28, "3": 14, "4": 10, "5": 6, "6": 5, "7 to 18": 11}, "modes_that_carry_the_most_heat": [{"branch": 1, "at": "q = (2/13, 0, −1/13)", "equivalent_wavevectors": 2, "frequency_cm-1": 8, "speed_km_per_s": 1.8, "lifetime_ps": 510, "percent_of_heat": 2.7}, {"branch": 3, "at": "q = (1/5, 0, 0)", "equivalent_wavevectors": 2, "frequency_cm-1": 17, "speed_km_per_s": 3.4, "lifetime_ps": 130, "percent_of_heat": 2.6}, {"branch": 3, "at": "q = (3/65, 0, 1/13)", "equivalent_wavevectors": 2, "frequency_cm-1": 18, "speed_km_per_s": 3.5, "lifetime_ps": 100, "percent_of_heat": 2.1}, {"branch": 3, "at": "q = (2/13, 0, −1/13)", "equivalent_wavevectors": 2, "frequency_cm-1": 15, "speed_km_per_s": 3.5, "lifetime_ps": 110, "percent_of_heat": 2.0}, {"branch": 2, "at": "q = (1/5, 0, 0)", "equivalent_wavevectors": 2, "frequency_cm-1": 10, "speed_km_per_s": 2.0, "lifetime_ps": 280, "percent_of_heat": 1.8}, {"branch": 2, "at": "q = (2/13, 0, −1/13)", "equivalent_wavevectors": 2, "frequency_cm-1": 8, "speed_km_per_s": 1.8, "lifetime_ps": 340, "percent_of_heat": 1.6}, {"branch": 2, "at": "q = (2/13, 1/17, −1/13)", "equivalent_wavevectors": 4, "frequency_cm-1": 11, "speed_km_per_s": 2.1, "lifetime_ps": 130, "percent_of_heat": 1.6}, {"branch": 1, "at": "q = (3/65, 0, 1/13)", "equivalent_wavevectors": 2, "frequency_cm-1": 8, "speed_km_per_s": 1.6, "lifetime_ps": 350, "percent_of_heat": 1.5}], "heat_capacity_weighted_anharmonic_linewidth_percent_of_frequency": 2.9, "cubic_forces_at_classical_thermal_displacements_percent_of_harmonic": 23, "four_phonon_percent_of_heat_carrying_phonons_scattering": 29, "tunnelling_percent_of_conductivity": 3}, "ground_state": {"method": "r²SCAN+rVV10", "program": "dft", "energy_above_hull_meV_per_atom": 14, "magnetic_order": "none"}, "notes_on_the_results": {"notes": ["The direction of the lowest principal value lies 10° from c.", "The conductivity would be 53% higher without four-phonon scattering, and 1% lower in the relaxation-time approximation.", "Our own correction for the longest sound waves, which phono3py's mesh samples poorly, gives 13% of the conductivity.", "Tunnelling isn't calculated again for the mean values without four-phonon scattering, with one isotope of each element and in grains, but is held at 0.07 W/(m K).", "By the fitted force constants, the lowest optical mode at Γ is 28 cm⁻¹, moving the atoms mostly along b, with 45% of its kinetic energy on Te (27% on Te2) and 39% on Ag; and the lowest mode of the waves that double the cell, at the zone-boundary point q = (1, 0, 0), is 22 cm⁻¹, moving the atoms mostly along b, with 53% of its kinetic energy on Ag and 46% on Te (44% on Te2). Under 40 cm⁻¹ the fit can be off by tens of cm⁻¹, and can hide a weak instability.", "A separate calculation of its harmonic spectrum, by frozen waves, found no imaginary mode at its own wavevectors."]}, "run_times": {"this_property": ["Drawing of randomly displaced supercells: 1 s on 4 vCPUs (Intel Xeon).", "r²SCAN+rVV10 single point, 174 runs: from 8 s (30 atoms, 8 k-points) to 20 s (30 atoms, 12 k-points) on 16 vCPUs (AMD EPYC), summing to 38 min.", "r²SCAN+rVV10 single point, 74 runs: from 14 s (18 atoms, 12 k-points) to 40 s (24 atoms, 9 k-points) on 4 vCPUs (AMD EPYC), summing to 28 min.", "r²SCAN DFPT permittivity and Born charges with their ground state (6 atoms, 192 k-points, further k-points of its own for the field's response): 6 s on one H100 GPU.", "phono3py and FourPhonon, phonon Boltzmann transport with three-phonon scattering and randomly sampled four-phonon processes, after a fit of force constants to given forces (6 atoms, 2,210 three-phonon q-points): 6.7 min on 16 vCPUs (AMD EPYC).", "Together these used 14 vCPU-hours and 6 s of an H100."]}}